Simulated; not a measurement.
{"material": "amorphous Ta₆₁Al₁₉Nb₁₂Si₈ oxide", "family": "optical oxide films and glasses", "design": {"base": "Ta", "second": "Si", "second_percent": 8, "third": "Nb", "third_percent": 12, "fourth": "Al", "fourth_percent": 19}, "nominal_atomic_percent": {"Al": 5.81, "Nb": 3.67, "O": 69.42, "Si": 2.45, "Ta": 18.65}, "method": "One cell of this glass, which learned potentials quenched from the melt and DFT then relaxed. One cell's values scatter about the glass's. Springs kept the hot anions from pairing. So fast a quench leaves more disorder than a real glass has, and the composition may really crystallise or unmix. VASP then calculated the cells in r²SCAN+rVV10 at one k-point, without spin. A cell counts as relaxed if no force is over 0.15 eV/Å. A learned potential proposes how the ions follow a strain or a field, and directions in which it slides are pinned. That can leave one cell's modulus a fifth too high. The moduli are Voigt's averages, an upper bound. Neighbours are counted within 1.32 times the cation's usual distance to its three nearest anions, and their means are over the cations. The mean bond length averages each kind of bond's median. The formation energy is from the elements' crystals and molecules, whose runs had their own cutoff and k-meshes, with no correction. The electrons' responses are plain r²SCAN's. The spectrum is of independent electrons on a finer mesh, with the empty bands raised by HSE06's shift. Tauc's line is fitted where α is 30,000 to 200,000 per cm, and no gap is given where it ends well below the cells' lowest transitions. The index is at 633 nm, from ε∞ in a finite field, with that spectrum's dispersion.", "check_against_measurements": {"summary": "Against measurements on dense films and bulk glasses of oxides and oxynitrides, this method's mean error, and its root-mean-square error in a change, were: density 1% low and 5% (45 cases); Young's modulus 18% low and 21% (29 cases); index 1% high and 3% (34 cases); dielectric constant κ 3% low and 37% (76 cases); Tauc gap 13% low and 23% (31 cases, and 1 with no value). Over amorphous materials of all sorts, they were 1% high and 2% for 50 bond lengths, and 1% high and 13% for 53 coordination numbers. No formation energy or thermal conductivity was compared.", "properties": {"density": {"bar": "met", "least_change_taken_as_resolved": "12%"}, "Young's modulus": {"bar": "missed, with an error in a change of 21% (23% among films), against a bar of 11% and 64% for predicting no change", "least_change_taken_as_resolved": "26%"}, "refractive index": {"bar": "missed, with an error in a change of 4.1% among films, against a bar of 3.5% and 19% for predicting no change", "least_change_taken_as_resolved": "7%"}, "dielectric constant κ": {"bar": "missed, with an error in a change of 37% (45% among films), against a bar of 15% and 90% for predicting no change", "least_change_taken_as_resolved": "57%"}, "Tauc gap": {"bar": "missed, with an error in a change of 23%, against a bar of 9% and 39% for predicting no change", "least_change_taken_as_resolved": "26%"}, "mean bond length": {"bar": "missed, with an error in a change of 2.7% among films, against a bar of 2% and 22% for predicting no change", "least_change_taken_as_resolved": "4%"}, "mean coordination number": {"bar": "missed, with an error in a change of 13% (15% among films), against a bar of 10% and 69% for predicting no change", "least_change_taken_as_resolved": "17%"}}}, "atoms_in_the_cell": {"Al": 6, "Nb": 4, "O": 68, "Si": 2, "Ta": 18}, "density_g_per_cm3": 6.357, "youngs_modulus_gpa": 83.198, "mean_coordination": 5.333, "mean_bond_length_angstrom": 1.92, "formation_energy_ev_per_atom": -3.015, "bulk_modulus_gpa": 46.991, "shear_modulus_gpa": 34.525, "failures": [], "structure_from_the_learned_potential": {"cubic_cell_side_angstrom": 10.946, "positions_angstrom": {"Al": [[9.925, 7.832, 0.814], [9.896, 2.684, 6.796], [0.757, 3.493, 0.714], [5.108, 1.053, 2.608], [2.621, 0.634, 1.282], [1.738, 6.427, 1.924]], "Nb": [[4.554, 4.053, 6.091], [1.068, 6.945, 5.264], [8.298, 8.178, 5.843], [3.979, 5.122, 0.096]], "O": [[2.591, 0.61, 10.374], [1.518, 3.253, 9.95], [0.233, 8.838, 8.141], [3.482, 6.822, 1.872], [4.724, 7.757, 7.893], [4.384, 10.196, 8.679], [0.433, 3.073, 7.756], [5.217, 1.638, 8.82], [4.861, 6.7, 10.669], [7.685, 6.549, 7.208], [10.781, 9.258, 10.672], [6.676, 0.436, 10.465], [4.413, 8.102, 4.026], [6.024, 8.047, 1.95], [1.106, 5.417, 6.478], [2.776, 7.461, 6.105], [8.074, 6.505, 4.826], [8.675, 8.542, 7.807], [4.596, 9.634, 0.141], [8.96, 4.139, 6.531], [9.984, 0.77, 2.468], [1.812, 2.2, 1.707], [7.518, 2.895, 9.262], [8.634, 10.64, 9.213], [8.952, 1.388, 7.526], [0.515, 6.124, 8.896], [6.593, 8.347, 9.723], [6.189, 4.249, 7.458], [0.378, 0.41, 8.014], [3.549, 10.623, 2.646], [7.389, 4.458, 1.118], [9.284, 9.986, 5.991], [1.344, 0.596, 4.253], [6.312, 3.933, 4.913], [5.172, 4.076, 10.007], [8.963, 9.359, 1.318], [4.445, 4.089, 1.762], [0.716, 7.244, 0.75], [2.014, 4.715, 1.384], [3.261, 4.286, 7.419], [10.344, 7.524, 5.657], [9.262, 6.615, 1.894], [4.355, 1.306, 0.994], [6.434, 0.319, 7.193], [6.344, 10.747, 2.717], [2.754, 5.34, 9.716], [8.139, 8.901, 3.966], [8.32, 4.317, 3.429], [7.28, 5.504, 9.506], [1.571, 8.744, 4.229], [2.6, 8.162, 9.682], [10.078, 2.137, 5.14], [6.446, 8.59, 5.948], [5.657, 5.875, 3.106], [10.89, 1.243, 10.624], [2.826, 1.358, 7.854], [10.285, 4.47, 0.18], [3.637, 4.481, 4.521], [1.113, 6.23, 3.546], [6.3, 2.335, 2.682], [4.624, 2.178, 6.097], [9.404, 7.281, 10.141], [5.325, 6.016, 5.881], [10.521, 3.37, 2.274], [1.226, 10.495, 1.549], [3.863, 1.97, 3.53], [3.793, 10.293, 5.795], [1.405, 3.315, 4.067]], "Si": [[4.834, 7.202, 2.733], [6.512, 4.152, 9.076]], "Ta": [[4.498, 0.596, 7.174], [1.431, 1.508, 9.111], [7.89, 7.236, 9.054], [0.078, 2.0, 3.617], [9.803, 10.242, 7.746], [7.351, 9.278, 2.411], [4.673, 7.715, 5.986], [6.498, 4.136, 2.84], [10.517, 10.821, 0.875], [7.534, 5.085, 5.901], [1.507, 4.663, 8.198], [7.377, 1.08, 8.686], [4.825, 0.427, 10.309], [4.567, 8.337, 9.676], [2.958, 3.458, 2.993], [0.778, 7.86, 9.623], [2.619, 10.215, 4.236], [9.165, 4.769, 1.663]]}}, "structure_relaxed_by_dft": {"cubic_cell_side_angstrom": 10.883, "positions_angstrom": {"Al": [[9.871, 7.827, 0.785], [9.856, 2.663, 6.739], [0.671, 3.299, 0.636], [5.072, 1.063, 2.616], [2.579, 0.577, 1.273], [1.684, 6.341, 1.892]], "Nb": [[4.546, 4.024, 6.049], [1.035, 6.875, 5.226], [8.264, 8.176, 5.795], [3.905, 5.087, 0.112]], "O": [[2.599, 0.602, 10.304], [1.614, 3.273, 9.858], [0.196, 8.747, 8.03], [3.423, 6.757, 1.853], [4.749, 7.68, 7.871], [4.393, 10.127, 8.649], [0.458, 3.011, 7.707], [5.259, 1.628, 8.784], [4.827, 6.643, 10.635], [7.718, 6.538, 7.157], [10.731, 9.225, 10.544], [6.662, 0.407, 10.486], [4.305, 8.088, 3.994], [5.962, 8.007, 1.931], [1.107, 5.358, 6.41], [2.729, 7.431, 6.095], [7.994, 6.506, 4.751], [8.484, 8.648, 7.794], [4.522, 9.586, 0.191], [8.952, 4.129, 6.488], [9.861, 0.727, 2.392], [1.802, 2.143, 1.733], [7.497, 2.926, 9.276], [8.776, 10.722, 9.357], [8.928, 1.37, 7.497], [0.442, 6.062, 8.801], [6.558, 8.355, 9.757], [6.175, 4.217, 7.416], [0.438, 0.354, 8.04], [3.476, 10.519, 2.611], [7.339, 4.456, 1.096], [9.281, 9.954, 5.935], [1.349, 0.531, 4.221], [6.289, 3.916, 4.87], [5.085, 4.029, 9.947], [8.896, 9.328, 1.248], [4.422, 4.054, 1.776], [0.711, 7.201, 0.711], [1.981, 4.632, 1.35], [3.266, 4.245, 7.389], [10.24, 7.456, 5.656], [9.22, 6.609, 1.869], [4.312, 1.307, 1.012], [6.51, 0.245, 7.25], [6.257, 10.667, 2.763], [2.714, 5.406, 9.633], [8.105, 8.871, 3.913], [8.29, 4.312, 3.415], [7.157, 5.53, 9.472], [1.499, 8.651, 4.172], [2.585, 8.137, 9.585], [10.002, 2.058, 5.103], [6.395, 8.564, 5.887], [5.596, 5.857, 3.114], [0.019, 1.497, 10.661], [2.907, 1.343, 7.772], [10.217, 4.425, 0.146], [3.581, 4.452, 4.514], [1.067, 6.133, 3.513], [6.289, 2.316, 2.645], [4.709, 2.137, 6.048], [9.355, 7.252, 10.053], [5.298, 5.981, 5.851], [10.436, 3.291, 2.229], [1.139, 10.438, 1.455], [3.831, 1.95, 3.538], [3.829, 10.176, 5.786], [1.354, 3.257, 4.071]], "Si": [[4.77, 7.174, 2.717], [6.443, 4.149, 9.041]], "Ta": [[4.595, 0.56, 7.118], [1.514, 1.527, 9.001], [7.817, 7.237, 9.009], [0.065, 1.918, 3.575], [9.748, 10.203, 7.723], [7.298, 9.245, 2.362], [4.633, 7.689, 5.968], [6.447, 4.123, 2.81], [10.384, 10.827, 0.746], [7.521, 5.077, 5.84], [1.511, 4.64, 8.162], [7.394, 1.104, 8.746], [4.799, 0.429, 10.277], [4.541, 8.288, 9.65], [2.894, 3.427, 2.975], [0.765, 7.796, 9.533], [2.627, 10.068, 4.221], [9.125, 4.754, 1.644]]}}, "run_times": ["melt and quench on the learned potential PET-MAD-S 1.6 (with VASP's single points, to correct its pressure), 6 runs (98 to 101 atoms): 5,911 to 6,876 s each on 4 vCPUs (Intel Xeon).", "r²SCAN+rVV10 relaxation in VASP, 6 runs (98 to 101 atoms): 405 to 1,958 s each on 16 vCPUs (AMD EPYC, Intel Xeon).", "r²SCAN response to a field in VASP, 4 runs (98 to 101 atoms): 1,965 to 2,345 s each on 16 vCPUs (AMD EPYC, Intel Xeon).", "r²SCAN+rVV10 force constants in VASP, 4 runs (98 to 101 atoms): 580 to 1,110 s each on 16 vCPUs (AMD EPYC, Intel Xeon).", "r²SCAN+rVV10 elastic constants in VASP, 6 runs (98 to 101 atoms): 863 to 1,711 s each on 16 vCPUs (AMD EPYC, Intel Xeon).", "HSE06 levels in VASP, 4 runs (98 to 101 atoms): 237 to 411 s each on 16 vCPUs (AMD EPYC).", "r²SCAN optical spectrum in VASP, 4 runs (98 to 101 atoms): 553 to 1,627 s each on 16 vCPUs (AMD EPYC, Intel Xeon)."]}